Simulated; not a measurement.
{"formula": "LaYMgIn", "space_group": "F-43m", "property": "orbital make-up of the electronic states", "method": {"name": "r²SCAN, with Löwdin's projections of the states", "program": "our DFT code", "known_error": "In our tests on 61 crystals, our DFT code and VASP agreed within 0.05 eV on a centre and 1 point on a share nine times in ten, but another choice of orbitals often changes a share by 10 to 60% of itself, and typically moves a centre by 0.1 eV, or by 0.3 for an early metal's d and 0.7 for a metal's p."}, "notes": ["Our DFT code projects the states on free atoms' orbitals, made orthogonal by Löwdin's method, and our own script averages over energy, so counts and shares are approximate.", "A shell's centre is the mean energy of the middle 80% of its filled states, over all its element's atoms, and its marks are the means around their 10% and 90% points. Its count includes its share of the bonds, so a formally empty shell has one too.", "Energies are from the Fermi level, and states are counted down to −12 eV, or −17 for La 5d, Y 4d, In 5s and In 5p. A shell may have gaps between its marks, so its centre is a mean and needn't be a level. Weight in a distant band can pull a mark far out, and the centre too.", "Densities of states are of both spins, and are converged to about 5%, except beside narrow peaks and in dips. Those at the Fermi level are averaged over about 0.1 eV, so beside a steep edge they take in its tail.", "The rest of the states lies in shells that aren't named, such as most elements' outer s, or in no orbital, as between the atoms. Most metals' empty p shells aren't projected on, so their neighbours' counts and shares take in part of that weight.", "The d shells of La and Y are wide enough to take in part of the neighbours' states, so their weight in the filled states and at the Fermi level can be too high.", "The f shell of La is empty in the free atom, so its count is mixed in from other states, and its weight in the filled states and at the Fermi level depends much on the projection.", "These states are calculated without spin–orbit coupling, which would split In 5p."], "structure": {"cell": {"a": 7.727}, "sites": [["La", "4a", 0, 0, 0], ["Y", "4b", 0.5, 0.5, 0.5], ["Mg", "4c", 0.25, 0.25, 0.25], ["In", "4d", 0.75, 0.75, 0.75]], "relaxed_in": "r²SCAN", "starting_structure": "a calculated one from the Alexandria database"}, "values": {"filled_shells": {"La 5d": {"electrons_per_atom": 2.6, "centre_eV": -1.54, "lower_mark_eV": -4.1, "upper_mark_eV": -0.2}, "La 4f": {"electrons_per_atom": 0.1, "centre_eV": -0.86, "lower_mark_eV": -2.2, "upper_mark_eV": -0.1}, "Y 4d": {"electrons_per_atom": 2.0, "centre_eV": -1.32, "lower_mark_eV": -4.0, "upper_mark_eV": -0.1}, "In 5s": {"electrons_per_atom": 1.2, "centre_eV": -5.54, "lower_mark_eV": -6.2, "upper_mark_eV": -4.0}, "In 5p": {"electrons_per_atom": 2.6, "centre_eV": -1.62, "lower_mark_eV": -3.4, "upper_mark_eV": -0.6}}, "states_at_the_fermi_level_per_eV_per_atom": 0.71, "mean_states_per_eV_per_atom_in_ranges_from_the_fermi_level": {"−1.5 to 0 eV": 0.76, "−0.3 to 0 eV": 0.78, "0 to 0.3 eV": 0.64, "0 to 1.5 eV": 1.06}, "shares_at_the_fermi_level_percent": {"Y 4d": 42, "La 5d": 38, "La 4f": 3, "In 5p": 3, "In 5s": 1, "the rest": 12}, "states_at_the_fermi_level_per_eV_per_atom_of_its_element": {"La 5d": 1.09, "La 4f": 0.098, "Y 4d": 1.2, "In 5s": 0.026, "In 5p": 0.079}}, "ground_state": {"method": "r²SCAN", "program": "our DFT code", "energy_above_hull_meV_per_atom": 13, "magnetic_order": "none"}, "notes_on_the_results": {"notes": ["Within 1.5 eV of the Fermi level the density of states, per eV and atom and averaged over about 0.1 eV, is highest (2.02) at +1.40 eV. Within 1.5 eV of the Fermi level it is lowest (0.35) at +0.55 eV."]}, "run_times": {"this_property": ["Our DFT code, r²SCAN single point with density of states (4 atoms, 8×8×8 k-mesh, 15×15×15 k-mesh for the density of states): 19 s on 4 vCPUs (AMD EPYC)."]}}